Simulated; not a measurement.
{"formula": "TlPF6", "space_group": "R-3m", "property": "effective masses", "method": {"name": "r²SCAN without spin–orbit coupling or phonons, as the bare bands' conductivity masses, averaged over each edge's carriers at 300 K", "program": "The DFT code and BoltzTraP2 26.3.1", "known_error": "Without spin–orbit coupling, masses in compounds of Tl, Pb, Bi, Po or At can be far off, and in our tests on two lead chalcogenides were about four times the measured ones or more."}, "notes": ["A carrier's mass is the harmonic mean over directions.", "The distance to the next band is the least at one k-point, among the states within 0.1 eV of the edge.", "Spin–orbit coupling on its heavy atoms can change the masses markedly.", "Coordinates of k are in the reciprocal axes of the conventional cell.", "The remaining notes are on the crystal's structure and ground state.", "Without spin–orbit coupling, the gap in r²SCAN of a halide of Tl or Pb is typically about 10% too narrow.", "With spin–orbit coupling a gap in r²SCAN is usually too narrow, so it needn't be nearer the real one than the gap without."], "values": {"electron_mass_mₑ": 0.9, "electron_masses_by_direction_mₑ": {"in the ab plane": 0.86, "along c": 1.0}, "electron_density_of_states_mass_mₑ": 0.89, "effective_density_of_conduction_states_at_300_K_per_cm3": 2.1e+19, "conduction_bottom_at": "zone-boundary point k = (0, 0, 1.5)", "distance_to_the_next_conduction_band_eV": 1.86, "hole_mass_mₑ": 1.9, "hole_masses_by_direction_mₑ": {"in the ab plane": 1.7, "along c": 2.5}, "hole_density_of_states_mass_mₑ": 4.3, "effective_density_of_valence_states_at_300_K_per_cm3": 2.2e+20, "valence_top_at": "zone-boundary point k = (0.5, 0, 0.5)", "distance_to_the_next_valence_band_eV": 0.96}, "structure": {"cell": {"a": 5.356, "c": 14.43}, "sites": [["Tl", "3a", 0, 0, 0], ["P", "3b", 0, 0, 0.5], ["F", "18h", 0.1425, 0.8575, 0.4353]], "relaxed_in": "r²SCAN", "starting_structure": "a calculated one from the Materials Project"}, "ground_state": {"method": "r²SCAN", "program": "dft", "energy_above_hull_meV_per_atom": 0, "magnetic_order": "none"}, "run_times": {"this_property": ["r²SCAN single point with band energies (8 atoms, 108 k-points, bands at 55 k-points): 7 s on 4 vCPUs (AMD EPYC).", "r²SCAN single point with band energies, 4 runs (8 atoms, 108 k-points): from 4 s (bands at 262 k-points) to 4 s (bands at 320 k-points) on 16 vCPUs (AMD EPYC), summing to 16 s.", "BoltzTraP2, band interpolation and Boltzmann transport (8 atoms, 2 bands, 534 irreducible k-points): 6 s on 4 vCPUs (AMD EPYC).", "Together these used 5.1 vCPU-minutes."]}}